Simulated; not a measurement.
{"formula": "Ba2BiCl", "space_group": "R-3m", "property": "refractive index and optical absorption", "method": {"name": "r²SCAN with spin–orbit coupling, by independent particles, with the shift that would give HSE06's gap without the coupling, and without excitons, local fields or phonons", "program": "dft", "known_error": "In our tests it missed 15 measured gaps of compounds of Tl, Pb or Bi by 0.4 eV on average, mostly too low, and eight refractive indices were 4% too high."}, "notes": ["Each transition is smeared by 0.1 eV, which limits how well an onset is placed.", "The remaining notes are on the crystal's structure and ground state.", "Without spin–orbit coupling, the gap in r²SCAN+rVV10 of a compound of Pb, Bi or Po can be far wider than the real one, as it is in PbTe and Bi₂Te₃.", "With spin–orbit coupling a gap in r²SCAN+rVV10 is usually too narrow, so it needn't be nearer the real one than the gap without."], "structure": {"cell": {"a": 5.044, "c": 21.53}, "sites": [["Ba", "6c", 0, 0, 0.248], ["Bi", "3a", 0, 0, 0], ["Cl", "3b", 0, 0, 0.5]], "relaxed_in": "r²SCAN+rVV10", "starting_structure": "a calculated one, made by putting other elements into a structure from the Materials Project or the Crystallography Open Database and relaxing it with the learned potential PET-OMat"}, "values": {"refractive_index_at_long_wavelengths": 2.73, "electronic_permittivity": 7.47, "refractive_index_at_589_nm": 2.98, "refractive_index_at_589_nm_by_polarisation": {"across c": 2.76, "along c": 3.38}, "birefringence_at_long_wavelengths": 0.052, "birefringence_at_589_nm": 0.618, "abbe_number": null, "onset_of_direct_absorption_at_1_per_μm_eV": 1.14, "onset_above_band_gap_eV": 0.33, "onset_of_direct_absorption_at_10_per_μm_eV": 1.7, "direct_absorption_at_589_nm_per_μm": 22, "efficiency_of_an_ideal_solar_cell_0.5_μm_thick_by_direct_absorption_percent": 20.2}, "ground_state": {"method": "r²SCAN+rVV10", "program": "dft", "energy_above_hull_meV_per_atom": 96, "magnetic_order": "none"}, "notes_on_the_results": {"notes": ["Every transition is moved up by 0.30 eV, which without the coupling would make the least direct gap 1.43 eV, as in HSE06. The coupling narrows r²SCAN's least direct gap by 0.29 eV, to 0.84 eV, which the shift makes 1.14 eV. It narrows r²SCAN's band gap by 0.44 eV, and the same change turns the 1.25 eV in HSE06 into 0.80 eV.", "All polarisations reach 1 per μm together, at 1.14 eV.", "Up to 8 eV, the mean ε₂, smoothed by 0.1 eV, has peaks of 6.1 at 2.2 eV and 7.1 at 5.0 eV.", "Light of 589 nm lies above the direct gap, so the index there is the real part of a complex one, which we haven't tested and which can change fast with the wavelength. The mean index doesn't rise from 656 nm to 486, where it is 3.09 and 2.48, so it has no Abbe number.", "Sunlight (AM1.5G) offers 54.2 mA/cm² above the band gap of 0.80 eV, of which a film 500 nm thick on a mirror, with no reflection at its front, absorbs 42.5 by direct transitions. With only the radiative loss of a perfect absorber with that gap, a film's efficiency would be 20.2%.", "Without the coupling, by the same functional and shift, absorption would reach 1 per μm at 1.43 eV, which is 0.18 eV above its band gap of 1.25 eV; the spread between polarisations would be 0.19 eV; at 589 nm the absorption would be 14 per μm and the index 3.07; a film's efficiency would be 27.3%."]}, "run_times": {"this_property": ["r²SCAN single point, 2 runs (4 atoms): 4 s (108 k-points) and 6 s (256 k-points) on 4 vCPUs (Intel Xeon).", "r²SCAN single point with band energies, 2 runs (4 atoms, 196 k-points): 7 s (bands at 8 k-points) and 13 s (bands at 98 k-points) on 4 vCPUs (Intel Xeon).", "HSE06 single point with band energies (4 atoms, 108 k-points, bands at 2 k-points): 14 s on 16 vCPUs (Intel Xeon).", "r²SCAN+SOC single point with band energies (4 atoms, 108 k-points, with a search for the band edges over many further k-points): 6 s on 16 vCPUs (Intel Xeon).", "r²SCAN+SOC ground state and band symmetries (4 atoms, 6×6×6 k-mesh): 47 s on 16 vCPUs (Intel Xeon).", "r²SCAN+SOC single point with independent-particle optics (4 atoms, 196 k-points, 12,544-point k-mesh for the optics, 118 bands): 5.0 min on 16 vCPUs (Intel Xeon).", "r²SCAN single point with independent-particle optics (4 atoms, 196 k-points, 12,544-point k-mesh for the optics, 59 bands): 39 s on 16 vCPUs (Intel Xeon).", "r²SCAN single point with independent-particle optics (4 atoms, 196 k-points, 59 bands, k·p interpolation between the k-points): 19 s on 4 vCPUs (Intel Xeon).", "Together these used 1.9 vCPU-hours."]}}